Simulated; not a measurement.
{"formula": "VNi9Sn2", "space_group": "P4/mmm", "property": "electric field gradients and quadrupole couplings", "method": {"name": "r²SCAN", "program": "our DFT code", "known_error": "In our tests on 74 crystals, 83 quadrupole couplings of various elements lay typically 10% from the measured ones, and within 25% four times in five, though small ones can be far off."}, "notes": ["The gradients are for atoms at rest. Vzz is the tensor's principal value of largest size. A coupling is the size of eQVzz/h, for the isotope's tabulated quadrupole moment Q (Stone, IAEA, INDC(NDS)-0833, 2021). A site's number counts its element's sites in the structure's order.", "Spin–orbit coupling is left out, which can move the gradients at and beside Sn. In our tests it moved some heavy elements' by next to nothing, and Bi's in Bi₂Se₃ by over half.", "The gradient at Ni1, Ni2, Ni3 and Ni4 is less sure than the known error says. In our repeats of gradients over 0.3 × 10²¹ V/m² that passed our other checks, our DFT code's and VASP's sizes differed by over a quarter at 17 of 48 sites of Ni and 12 of 44 of Ir, against 4% of all others."], "caution": "Some of these results are doubtful; see the notes after them.", "values": {"sites": {"V": {"Vzz_1e21_V_per_m2": 1.05, "asymmetry": 0.0, "Vzz_axis": "along c", "isotope": "51V", "quadrupole_coupling_size_MHz": 1.32, "highest_NQR_line_MHz": 0.283}, "Ni1": {"Vzz_1e21_V_per_m2": -4.65, "asymmetry": 0.0, "isotope": "61Ni", "quadrupole_coupling_size_MHz": 18.2, "highest_NQR_line_MHz": 9.1}, "Ni2": {"Vzz_1e21_V_per_m2": -3.88, "asymmetry": 0.31, "isotope": "61Ni", "quadrupole_coupling_size_MHz": 15.2, "highest_NQR_line_MHz": 7.71}, "Ni3": {"Vzz_1e21_V_per_m2": -3.78, "asymmetry": 0.0, "isotope": "61Ni", "quadrupole_coupling_size_MHz": 14.8, "highest_NQR_line_MHz": 7.41}, "Ni4": {"Vzz_1e21_V_per_m2": -4.11, "asymmetry": 0.54, "isotope": "61Ni", "quadrupole_coupling_size_MHz": 16.1, "highest_NQR_line_MHz": 8.44}, "Sn": {"Vzz_1e21_V_per_m2": 1.19, "asymmetry": 0.0}}}, "structure": {"cell": {"a": 3.643, "c": 10.827}, "sites": [["V", "1a", 0, 0, 0], ["Ni", "1c", 0.5, 0.5, 0], ["Ni", "2e", 0, 0.5, 0.5], ["Ni", "2h", 0.5, 0.5, 0.3267], ["Ni", "4i", 0, 0.5, 0.1516], ["Sn", "2g", 0, 0, 0.3285]], "relaxed_in": "r²SCAN", "starting_structure": "a calculated one, made by putting other elements into a structure from the Materials Project or the Crystallography Open Database and relaxing it with the learned potential PET-OMat"}, "ground_state": {"method": "r²SCAN", "program": "our DFT code", "energy_above_hull_meV_per_atom": 6, "magnetic_order": "none"}, "notes_on_the_results": {"notes": ["By Löwdin's projections, V's d orbitals hold 3.93 electrons, and dxy + dx²−y² − (dxz + dyz)/2 − dz² is +0.03, with z along the axis of Vzz. These counts move charge from anions to cations, so they compare only between sites with like neighbours, and to about 0.03 electron. A positive imbalance makes Vzz more positive, but uneven p orbitals, which aren't counted, often outweigh it.", "At Ni1, Ni2, Ni3, Ni4 and Sn, a coarser mesh of k-points may change the gradient by up to a quarter, or by 0.04 × 10²¹ V/m² where it is small."]}, "run_times": {"this_property": ["Our DFT code, r²SCAN single point with electric field gradients (12 atoms, 1,296 k-points): 25 s on 16 vCPUs (AMD EPYC).", "Our DFT code, r²SCAN single point with electric field gradients (12 atoms, 588 k-points): 46 s on 4 vCPUs (AMD EPYC).", "Our DFT code, r²SCAN single point (12 atoms, 588 k-points): 61 s on 4 vCPUs (AMD EPYC).", "Together these used 14 vCPU-minutes."]}}